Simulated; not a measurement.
{"formula": "YVF5", "space_group": "C2/c", "property": "magnetic ground state among collinear orders", "method": {"name": "r²SCAN+U (U = 1 eV on V)", "program": "dft", "known_error": "On oxides and halides with a U in our tests, it told rightly whether a magnet has a net moment or is an antiferromagnet in 158 of 184, missed measured ordered moments by 0.3 μB on average, and gave an order to 10 of 11 that really have none. Its competing phases and elements may have used one too. Put on one zero, their energies agreed within 0.13 meV per atom in nine of ten, but about one magnetic run in fifty ended in another state."}, "notes": ["The moments are spins alone, and a site's is that within a sphere whose radius is about 0.4 of its atom's shortest bond.", "In our tests on five chlorides and bromides, the gap in r²SCAN with a U was up to 1.5 eV too narrow. We have tested no fluoride, whose gap may be several eV too narrow."], "caution": "Some of these results are doubtful; see the notes after them.", "structure": {"cell": {"a": 9.117, "b": 6.698, "c": 7.598, "beta": 114.3}, "sites": [["Y", "4e", 0, 0.45, 0.25], ["V", "4a", 0, 0, 0], ["F", "4e", 0, 0.1168, 0.25], ["F", "8f", 0.0082, 0.314, 0.9648], ["F", "8f", 0.245, 0.0271, 0.627]], "relaxed_in": "r²SCAN+U (U = 1 eV on V)", "starting_structure": "a calculated one from the Alexandria database"}, "values": {"magnetic_order": "antiferromagnetic", "kind_of_order_is_decided_in_this_method": false, "net_moment_μB_per_formula_unit": 0.0, "site_moments_μB": {"V": [2.24, -2.24]}, "list_of_orders": [{"order": "spins opposed in all of the V–V pairs at 3.80 Å, all at 5.66 Å and none at 5.67 Å", "energy_meV_per_magnetic_atom": -0.2}, {"order": "the ground state's order (spins opposed in all of the V–V pairs at 3.80 Å, none at 5.66 Å and all at 5.67 Å)", "energy_meV_per_magnetic_atom": -0.2}, {"order": "spins opposed in all of the V–V pairs at 3.80 Å, half at 5.66 Å and half at 5.67 Å", "energy_meV_per_magnetic_atom": -0.1}, {"order": "spins opposed in half of the V–V pairs at 3.80 Å, all at 5.66 Å and half at 5.67 Å", "energy_meV_per_magnetic_atom": -0.1}, {"order": "parallel spins", "energy_meV_per_magnetic_atom": 0}]}, "ground_state": {"method": "r²SCAN+U", "program": "dft", "energy_above_hull_meV_per_atom": 69}, "notes_on_the_results": {"notes": ["By their coarse meshes of k-points, the list's energies can be several meV off.", "The lowest orders that were compared lie within 1 meV per magnetic atom of each other, so in this method the crystal would order only below about 10 K, if at all, unless other pairs of spins couple more strongly.", "The magnetic order is undecided, since the lowest states are too close to rank with confidence. One of them has a net moment of 3.0 μB per formula unit, and the values are for another. Spins are opposed in all of the V–V pairs at 3.80 Å. The spins form alternating (001) layers, 3.5 Å apart.", "This is the lowest state found from nine collinear starts. The list's distances and energies, per V, are from rougher runs with fewer k-points, on the structure relaxed from parallel spins. With the full k-points, and relaxed only where that promised a gain, this state lies 0.2 meV per V below parallel spins. Relaxing this order promised next to no gain, so its structure is the one to which the parallel start relaxed. The gap depends on the order: in r²SCAN+U and on the same k-points, another state, with a net moment of 3.0 μB per formula unit, has a gap that is 0.31 eV narrower. The list leaves out further states, from −0.1 up."]}}